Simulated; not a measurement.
{"formula": "La6Ag2C", "space_group": "P2_1/c", "property": "relaxed structure and formation energy", "method": {"name": "r²SCAN", "program": "dft", "known_error": "On alloys and other crystals with few anions or none in our tests, it missed measured formation enthalpies by 0.05 eV per atom and volumes by 1.5% on average. Its competing phases and elements may have used any of our builds. Put on one zero, their energies agreed within 0.13 meV per atom in nine of ten, but about one magnetic run in fifty ended in another state."}, "notes": ["A learned potential took the relaxation's first steps, and DFT finished it. No distortion of lower symmetry was looked for, except any that an order of spins or orbitals brings, so the crystal may be unstable against one.", "The hull is built from a list of measured and predicted phases of these elements, in the same method. Most of those were relaxed by a learned potential and then loosely by DFT, which in a few left the potential's cell as it was.", "In our tests the cohesive energies of 22 transition metals missed by 0.4 eV per atom on average, and a compound carries its elements' errors in proportion.", "The states at the Fermi level are averaged over about 0.1 eV.", "A label such as La1 counts that element's sites, in the structure's order.", "The formation energy is relative to double hcp La, fcc Ag and graphite.", "Our list of phases has no other structure of this formula, so none was compared."], "structure": {"cell": {"a": 6.97, "b": 7.528, "c": 12.611, "beta": 123.14}, "sites": [["La", "4e", 0.1235, 0.0204, 0.2367], ["La", "4e", 0.2259, 0.7046, 0.0491], ["La", "4e", 0.3573, 0.1815, 0.0521], ["Ag", "4e", 0.2988, 0.0868, 0.7478], ["C", "2a", 0, 0, 0]], "relaxed_in": "r²SCAN", "before_relaxation": {"source": "a calculated one from the Alexandria database", "space_group": "P2_1/c", "cell": {"a": 6.873, "b": 7.607, "c": 12.592, "beta": 122.67}, "sites": [["La", "4e", 0.1221, 0.0237, 0.2345], ["La", "4e", 0.2162, 0.7038, 0.046], ["La", "4e", 0.3613, 0.1764, 0.0486], ["Ag", "4e", 0.3071, 0.0921, 0.7466], ["C", "2a", 0, 0, 0]]}}, "values": {"formation_energy_eV_per_atom": -0.183, "energy_above_hull_meV_per_atom": 12, "cohesive_energy_eV_per_atom": 4.29, "band_gap_eV": 0.0, "states_at_fermi_level_per_eV_per_atom": 0.96, "unenhanced_sommerfeld_coefficient_mJ_per_K2_per_mol_of_atoms": 2.27, "density_g_per_cm3": 6.36, "volume_Å3_per_atom": 30.78, "magnetic_order": "none", "dimensions_of_bonding": 3, "is_polar": false, "nearest_neighbours_Å": {"La–C": 2.59, "La–Ag": 3.1}, "neighbours": {"La1": "1 C at 2.62 Å, 2 Ag at 3.16 and 3.17 Å and 8 La at 3.67 to 4.05 Å [1 more Ag at 4.01 Å]", "La2": "1 C at 2.60 Å, 3 Ag (1 at 3.16, 1 at 3.27 and 1 at 3.63 Å) and 9 La at 3.64 to 4.08 Å", "La3": "1 C at 2.59 Å, 3 Ag (1 at 3.10, 1 at 3.23 and 1 at 3.70 Å) and 9 La at 3.64 to 4.05 Å", "Ag": "8 La at 3.10 to 3.70 Å", "C": "6 La (2 at 2.59, 2 at 2.60 and 2 at 2.62 Å) [CLa₆ octahedron]"}, "lowest_mixture_of_other_formulas": [{"formula": "La2Ag", "space_group": "Pnma", "share_of_atoms": 0.667, "formation_energy_eV_per_atom": -0.181, "structure_is_by_analogy": true}, {"formula": "La2C", "space_group": "R-3m", "share_of_atoms": 0.333, "formation_energy_eV_per_atom": -0.223, "structure_is_by_analogy": true}], "energy_above_that_mixture_meV_per_atom": 12}, "notes_on_the_results": {"notes": ["No lower state came from starting with parallel or opposed spins. The relaxation ended with a net 0.53 μB in its cell of 18 atoms, which counts as only a trace, so the final run had no spin."]}, "run_times": {"relaxation_and_ground_state": ["The learned potential PET-MAD, first guess at the structure, which DFT may not use (18 atoms): 12 s on 4 vCPUs (AMD EPYC).", "r²SCAN single point (18 atoms, 24 k-points, spin-polarised): 1.7 min on 4 vCPUs (AMD EPYC).", "r²SCAN single point, 18 runs (18 atoms): from 7 s (75 k-points, light settings) to 3.8 min (75 k-points, spin-polarised, light settings) on 16 vCPUs (AMD EPYC), summing to 22 min.", "r²SCAN relaxation, 2 runs (18 atoms, 72 k-points, spin-polarised): 3.8 min (8 steps) and 5.0 min (9 steps) on 16 vCPUs (AMD EPYC).", "r²SCAN single point with band energies (18 atoms, 90 k-points, bands at 149 k-points): 31 s on 16 vCPUs (AMD EPYC).", "Together these used 8.5 vCPU-hours."]}}